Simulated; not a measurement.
{"formula": "MgRh5Zn6", "space_group": "Immm", "property": "Bader charges", "method": {"name": "r²SCAN, with Bader's analysis of the density", "program": "our DFT code", "known_error": "In our tests on over 100 crystals, our DFT code's and VASP's mean charges of an element differed by 0.01 e in the median, and by about 0.3 e at most, in perchlorates, where our DFT code's match a calculation with all the electrons."}, "notes": ["Sites are numbered by element in the order of the structure's list, and are given only where an element's atoms differ by 0.05 e or more.", "A Bader charge is not an oxidation state: in a salt it's usually smaller, and in an alloy it also counts how the atoms share the space.", "Our own script averages the atoms' charges, and gives any maximum of the density on a bond between two like atoms of a non-metal or metalloid to those atoms.", "Electrons between the atoms, as in an electride, count as an atom's unless the density has a maximum there."], "structure": {"cell": {"a": 4.238, "b": 6.079, "c": 12.7}, "sites": [["Mg", "2a", 0, 0, 0], ["Rh", "2d", 0.5, 0, 0.5], ["Rh", "4i", 0, 0, 0.3322], ["Rh", "4j", 0.5, 0, 0.1535], ["Zn", "4h", 0, 0.2283, 0.5], ["Zn", "8l", 0, 0.2611, 0.1742]], "relaxed_in": "r²SCAN", "starting_structure": "a calculated one from the Alexandria database"}, "values": {"mean_charges_e": {"Mg": 1.6, "Rh": -0.66, "Zn": 0.28}, "charges_of_unlike_sites_e": {"Rh1": -0.69, "Rh2": -0.52, "Rh3": -0.78, "Zn1": 0.19, "Zn2": 0.33}, "mean_basin_volumes_Å3": {"Mg": 5.3, "Rh": 17.5, "Zn": 11.8}}, "ground_state": {"method": "r²SCAN", "program": "our DFT code", "energy_above_hull_meV_per_atom": 0, "magnetic_order": "none"}, "run_times": {"this_property": ["Our DFT code, r²SCAN single point with Bader charges (12 atoms, 540 k-points): 40 s on 4 vCPUs (AMD EPYC)."]}}